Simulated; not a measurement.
{"formula": "BaSr2CaIn4", "space_group": "R-3m", "property": "electric field gradients and quadrupole couplings", "method": {"name": "r²SCAN", "program": "dft", "known_error": "In our tests on 74 crystals, 83 quadrupole couplings of various elements lay typically 10% from the measured ones, and within 25% four times in five, though small ones can be far off."}, "notes": ["The gradients are for atoms at rest. Vzz is the tensor's principal value of largest size. A coupling is the size of eQVzz/h, for the isotope's tabulated quadrupole moment Q (Stone, IAEA, INDC(NDS)-0833, 2021). A site's number counts its element's sites in the structure's order.", "Spin–orbit coupling is left out, which can move the gradients at and beside In. In our tests it moved some heavy elements' by next to nothing, and Bi's in Bi₂Se₃ by over half."], "caution": "Some of these results are doubtful; see the notes after them.", "values": {"sites": {"Ba": {"Vzz_1e21_V_per_m2": -1.25, "asymmetry": 0.0, "isotope": "137Ba", "quadrupole_coupling_size_MHz": 7.11, "highest_NQR_line_MHz": 3.55}, "Sr": {"Vzz_1e21_V_per_m2": 0.82, "asymmetry": 0.0, "isotope": "87Sr", "quadrupole_coupling_size_MHz": 6.05, "highest_NQR_line_MHz": 1.01}, "Ca": {"Vzz_1e21_V_per_m2": -0.42, "asymmetry": 0.0, "isotope": "43Ca", "quadrupole_coupling_size_MHz": 0.417, "highest_NQR_line_MHz": 0.089}, "In1": {"Vzz_1e21_V_per_m2": -0.31, "asymmetry": 0.0, "Vzz_axis": "along c (along its bonds to Ba and Sr)", "isotope": "115In", "quadrupole_coupling_size_MHz": 5.77, "highest_NQR_line_MHz": 0.962}, "In2": {"Vzz_1e21_V_per_m2": -0.39, "asymmetry": 0.0, "Vzz_axis": "along c (along its bonds to Ca and Sr)", "isotope": "115In", "quadrupole_coupling_size_MHz": 7.24, "highest_NQR_line_MHz": 1.21}}}, "structure": {"cell": {"a": 5.734, "c": 28.248}, "sites": [["Ba", "3a", 0, 0, 0], ["Sr", "6c", 0, 0, 0.249], ["Ca", "3b", 0, 0, 0.5], ["In", "6c", 0, 0, 0.127], ["In", "6c", 0, 0, 0.3812]], "relaxed_in": "r²SCAN", "starting_structure": "a calculated one from the Alexandria database"}, "ground_state": {"method": "r²SCAN", "program": "dft", "energy_above_hull_meV_per_atom": 55, "magnetic_order": "none"}, "notes_on_the_results": {"notes": ["At In1, a coarser mesh of k-points changes the gradient by 18%.", "At In2, a coarser mesh of k-points changes the gradient by 9%.", "By Löwdin's projections, In1's p orbital along the axis of Vzz holds 0.70 electrons, and the two across it 0.73 each on average; In2's p orbital along the axis of Vzz holds 0.73 electrons, and the two across it 0.69 each on average. These counts move charge from anions to cations, so they compare only between sites with like neighbours, and to about 0.03 electron. In our tests an imbalance of under 0.2 electron followed the gradient poorly.", "At Ba, Sr and Ca, a coarser mesh of k-points may change the gradient by up to a quarter, or by 0.04 × 10²¹ V/m² where it is small."]}, "run_times": {"this_property": ["r²SCAN single point with electric field gradients, 2 runs (8 atoms): 9 s (864 k-points) and 12 s (1,372 k-points) on 16 vCPUs (AMD EPYC).", "r²SCAN single point (8 atoms, 392 k-points): 23 s on 4 vCPUs (AMD EPYC).", "Together these used 7.1 vCPU-minutes."]}}